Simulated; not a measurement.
{"formula": "V4CSe5", "space_group": "C2/m", "property": "magnetocrystalline anisotropy and orbital moments", "method": {"name": "r²SCAN with spin–orbit coupling, in the projected form, by second variation, summed by tetrahedra", "program": "dft", "known_error": "On 20 ferromagnetic metals in our tests, given their measured structures and orders, it had the measured easy direction for 16 and the anisotropy constant within a factor of two for 10, but another order can reverse its sign. r²SCAN has no unique form for spins that can tilt. On 60 random magnets with small cells, in the DFT code but with smearing, older PAW data and coarser k-meshes, the spin–orbit part in its multicollinear form, which we trust less, differed from the projected form's by a median of 21%, and had the other sign for 6. In the projected form, second variation came within 10% of self-consistent runs for 56 of the 58 of those that had both."}, "notes": ["The anisotropy is for 0 K, and includes the dipolar energy. We haven't tested the orbital moments against measurements.", "The remaining notes are on the crystal's structure and ground state.", "Without a U, r²SCAN can turn an insulating sulfide or selenide with moments into a metal, as r²SCAN did GaV₄S₈ in our tests, though most such metals had no gap in HSE06 either.", "r²SCAN can give a metal moments that are too large, or that the real one lacks, and can choose the wrong order."], "values": {"anisotropy_constant_MJ_per_m3": 0.14, "anisotropy_energy_meV_per_magnetic_atom": 0.079, "easy_axis": "b", "hard_axis": "[−0.06 0 1]", "direction_is_clear_of_the_k_point_error": true, "orbital_moments_μB": {"spins along b": {"V1": -0.003, "V2": -0.011, "Se3": 0.003}, "spins along [1 0 0.79]": {"V1": -0.001, "V2": -0.018, "Se3": 0.003}}}, "structure": {"cell": {"a": 15.929, "b": 3.331, "c": 6.926, "beta": 102.7}, "sites": [["V", "4i", 0.124, 0, 0.0642], ["V", "4i", 0.4994, 0, 0.2055], ["C", "2a", 0, 0, 0], ["Se", "2c", 0, 0, 0.5], ["Se", "4i", 0.3384, 0, 0.1625], ["Se", "4i", 0.3422, 0, 0.6725]], "relaxed_in": "r²SCAN", "starting_structure": "a calculated one from the Alexandria database"}, "ground_state": {"method": "r²SCAN", "program": "dft", "energy_above_hull_meV_per_atom": 181, "magnetic_order": "antiferromagnetic"}, "notes_on_the_results": {"notes": ["In the calculated order, spins are opposed in all of the V2–V2 pairs at 2.85 Å and in none at 3.33 Å. An element's sites are numbered as they come in the structure. The real crystal's pattern can be another.", "Spin–orbit coupling is added to the collinear state by second variation. In r²SCAN the spin moments within atomic spheres are V1 ±0.08, V2 ±1.31, Se3 ±0.05 μB.", "The easiest direction is b. Spins along [1 0 0.79] cost 0.079 meV per magnetic atom more, and along [−0.06 0 1], the hardest, 0.090. The barrier between the first two is K = 0.141 MJ/m³, to within about 0.028 from the k-points and how they are summed.", "In meV per magnetic atom, the energy along [1 0 0.79] less that along b is made of +0.055 from spin–orbit coupling in second variation with smearing, +0.014 from removing the smearing and +0.010 from the dipolar fields between the atoms (without a sample's shape). Half the change in each element's spin–orbit energy is V +0.015, C +0.001, Se +0.039. That splits what two elements cause together equally between them, and would add up to the first part if second order were exact.", "Orbital moments are means over a site's atoms, projected on orthogonalised (Löwdin) atomic orbitals, in second variation, and positive where parallel to the atom's spin.", "The dipolar part is summed over the spin density of the run without spin–orbit coupling. It leaves out each atom's field on itself, taking an atom to be all the points that lie nearest to it. With touching spheres as the atoms, it would be +0.009 meV per magnetic atom, in place of +0.010.", "In its projected form, r²SCAN sees the spin density only along the direction that is being tested, so a tilt of the spins away from that direction has no exchange field.", "The finest k-mesh has 2,160 points. The directions' energies are summed on it by tetrahedra, which have no smearing but converge more slowly with the k-mesh. The density, the spin and orbital moments and the elements' shares have a Gaussian smearing of 0.1 eV. The PAW data and the cutoff, of 495 eV, are the defaults of the DFT code."]}, "run_times": {"this_property": ["r²SCAN single point (10 atoms, 270 k-points, spin-polarised): 80 s on 8 vCPUs (Intel Xeon).", "NumPy and SciPy, dipolar sum over the spin density: 7 s on 8 vCPUs (Intel Xeon).", "r²SCAN single point with force-theorem magnetic anisotropy, continued from the converged state (10 atoms, 270 k-points, 2,160-point k-mesh for the non-self-consistent bands, spin-polarised): 10 min on 8 vCPUs (Intel Xeon).", "Together these used 93 vCPU-minutes."]}}